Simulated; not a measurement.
{"formula": "KAuS5", "space_group": "Ibam", "property": "point defect", "of": {"defect": "N on S's site", "site": ["S", "8j", 0.0669, 0.161, 0]}, "method": {"name": "HSE06 supercell at one k-point, with the atoms held where r²SCAN left them after a search in PBEsol, and corrected for its size", "program": "VASP 6.6.1, with our DFT code for the band gap and the permittivities, and pydefect 0.10.1 for the correction"}, "notes": ["Charges from +1 to −1 were calculated, in a supercell of 56 atoms whose images lie 10.4 Å apart. There, at one mean-value k-point, away from Γ, VASP relaxed twelve defect structures with PBEsol, and then, with r²SCAN, the best at each charge that the defect held. A relaxation stops, often at its first step in the second functional, once it is predicted to gain under 4 meV more in the first or 8 meV in the second, and that gain is counted. One that runs out of steps may have up to 50 meV left. The size correction (after Kumagai and Oba) uses a static permittivity of 5.6 to 8.1 by axis. Of three sites it is on the one that is lowest at a charge of −1, by 0.06 and 0.48 eV in PBEsol. Its other charges were started only there, and on another site its levels may differ.", "Only the nearest neighbours are listed, so longer bonds may be left out.", "The remaining notes are on the crystal's structure and ground state.", "The gap in r²SCAN is typically 20 to 30% too narrow, by our tests."], "caution": "Some of these results are doubtful; see the notes after them.", "values": {"host_band_gap_eV": 2.62, "stable_charges": [1, 0, -1], "transition_levels": [{"charges": "+1/0", "above_valence_band_eV": 0.93, "below_conduction_band_eV": 1.68}, {"charges": "0/-1", "above_valence_band_eV": 1.62, "below_conduction_band_eV": 1.0}]}, "structure": {"cell": {"a": 8.463, "b": 10.869, "c": 15.601}, "sites": [["K", "4a", 0, 0, 0.25], ["K", "4d", 0.5, 0, 0], ["Au", "8g", 0, 0.3633, 0.25], ["S", "8j", 0.0669, 0.161, 0], ["S", "16k", 0.2006, 0.3608, 0.1493], ["S", "16k", 0.2086, 0.1795, 0.1072]], "relaxed_in": "r²SCAN", "starting_structure": "a measured one from the Crystallography Open Database"}, "ground_state": {"method": "r²SCAN", "program": "our DFT code", "energy_above_hull_meV_per_atom": 0, "magnetic_order": "none"}, "notes_on_the_results": {"notes": ["VASP then ran HSE06 on three of the defect's structures and on the perfect cell, with the atoms held. Those are the states that were stable in r²SCAN or might become so, and the hybrid hasn't tested any other charge. The valence-band top is the perfect cell's highest level, moved by r²SCAN's step from its k-point to the true top, and the gap of 2.6 eV is HSE06's by our DFT code. These values leave out spin–orbit coupling, which narrows the ground state's gap by 0.06 eV.", "As the Fermi level rises through the gap, the defect's charge goes from +1 to 0, then −1. (+1/0) lies 0.93 eV above the valence-band top and 1.68 eV below the conduction-band bottom. (0/−1) lies 1.62 eV above the valence-band top and 1.00 eV below the conduction-band bottom.", "Counting from the valence-band top, the study from r²SCAN's energies, in the same gap, has (+1/0) at 0.97 eV; (0/−1) at 1.58 eV.", "At a charge of −1, it has 2 S at 1.68 Å, where S had 2 S at 2.07 Å, and lies 0.4 Å off the site. At a charge of 0, with one unpaired electron and 87% of the atoms' spin on one N and two S, it has 2 S at 1.61 Å, where S had 2 S at 2.07 Å, and lies 0.8 Å off the site. At a charge of +1, it has 2 S at 1.56 Å, where S had 2 S at 2.07 Å, and lies 1.1 Å off the site.", "HSE06 often makes so wide a gap too narrow, by a few tenths of an eV or, in the widest, by over 2 eV, so levels may lie further from one edge or both than is given, and one just inside the true gap may be missed."], "on_the_method": {"known_error": "Only two deep acceptors' levels were checked, which were 0.06 and 0.13 eV deeper than measured."}}, "run_times": {"this_property": ["Our DFT code, r²SCAN single point (28 atoms, 16 k-points): 8 s on 4 vCPUs (AMD EPYC).", "Our DFT code, HSE06 single point (28 atoms, 16 k-points): 84 s on 32 vCPUs (Intel Xeon).", "Our DFT code, r²SCAN single point with band energies (28 atoms, 36 k-points, bands at 4 k-points): 13 s on 16 vCPUs (Intel Xeon).", "Our DFT code, r²SCAN DFPT Γ-point phonons, permittivity and Born charges with their ground state (28 atoms, 24 k-points, further k-points of its own for the field's response): 2.3 min on 16 vCPUs (AMD EPYC).", "pydefect, finite-size charge corrections, 13 runs: 2 to 3 s each on 4 vCPUs, summing to 27 s.", "Its runs, timed or not, include those on the perfect crystal, and the semilocal search for the defect's structures."]}}